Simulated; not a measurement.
{"formula": "IrP3O9", "space_group": "P-1", "property": "lattice thermal conductivity", "of": {"temperature_K": 300}, "method": {"name": "the phonons' Boltzmann equation with three-phonon, four-phonon and isotope scattering, and wave-like tunnelling between branches, on forces from r²SCAN", "program": "The DFT code, phono3py 4.13 and FourPhonon 1.3, with our own scripts for the force constants", "known_error": "In our test of r²SCAN near 300 K on 44 crystals that are bonded in three dimensions, it lay typically 13% above single crystals' measured values and 50% above polycrystals', and one in ten was off by a factor of 2."}, "notes": ["The crystal is taken as perfectly ordered, and any mixing of its elements on one kind of site, as in a solid solution, would usually lower the conductivity, and greatly if their masses differ widely.", "The conductivity is a mean over directions, for the perfect lattice as it is at 0 K, whether or not that survives to this temperature.", "The force constants were fitted to the forces in 142 randomly displaced supercells, with Born charges found by perturbation theory with r²SCAN.", "The strongest bonds set the cubic forces' share, which says little of a loosely held atom.", "The carriers' medians are weighted by the heat that each mode carries, and that of the free path needn't be the product of the other two. These medians follow whichever modes still carry the heat, so more scattering can raise them.", "Branches are counted from the lowest at each wavevector.", "The phonons' mesh has 225 wavevectors, and a listed mode's share of the heat is that of all its equivalent wavevectors together. The modes nearest Γ also stand for the longer waves that the mesh misses, so their shares, and those of the lowest frequencies, depend on the mesh. The four-phonon rates are sampled at random, so the lifetime and share of a mode that is scattered mostly that way can be far off.", "Tunnelling between branches is in the conductivity, and is left out of the shares of the heat and of the medians.", "An element's sites are numbered in the order in which the structure lists them.", "Wavevectors q are in the reciprocal axes of the conventional cell.", "The values leave out spin–orbit coupling.", "The remaining notes are on the crystal's structure and ground state.", "In our tests on compounds of Rh, Ir, Pd, Pt or Au with oxygen or a halogen, the gap in r²SCAN was typically 30 to 50% narrower than HSE06's, which may itself be too wide.", "With spin–orbit coupling a gap in r²SCAN is usually too narrow, so it needn't be nearer the real one than the gap without."], "structure": {"cell": {"a": 5.012, "b": 7.053, "c": 10.382, "alpha": 98.48, "beta": 92.13, "gamma": 92.15}, "sites": [["Ir", "1a", 0, 0, 0], ["Ir", "1g", 0, 0.5, 0.5], ["P", "2i", 0.2363, 0.3076, 0.2303], ["P", "2i", 0.4767, 0.0478, 0.8202], ["P", "2i", 0.4997, 0.3349, 0.6411], ["O", "2i", 0.0858, 0.2925, 0.3505], ["O", "2i", 0.0904, 0.2688, 0.1003], ["O", "2i", 0.1873, 0.0789, 0.8429], ["O", "2i", 0.2042, 0.3538, 0.6254], ["O", "2i", 0.3297, 0.8779, 0.0689], ["O", "2i", 0.3385, 0.6613, 0.4769], ["O", "2i", 0.3807, 0.5133, 0.2387], ["O", "2i", 0.452, 0.8608, 0.3062], ["O", "2i", 0.485, 0.1721, 0.2305]], "relaxed_in": "r²SCAN", "starting_structure": "a calculated one from the Materials Project"}, "values": {"conductivity_W_per_m_K": 6.1, "conductivity_by_axis_W_per_m_K": {"a": 6.4, "b": 5.0, "c": 6.7}, "principal_conductivities_W_per_m_K": [4.9, 6.2, 7.1], "isotopically_pure_conductivity_W_per_m_K": 6.1, "conductivity_in_100_nm_grains_W_per_m_K": 3.8, "conductivity_by_axis_within_one_100_nm_grain_W_per_m_K": {"a": 3.8, "b": 3.7, "c": 3.8}, "frequency_below_which_heat_is_carried_in_100_nm_grains_cm-1": {"50%": 72, "90%": 235}, "percent_of_heat_by_the_lowest_three_branches_in_100_nm_grains": 52, "lattice_thermal_diffusivity_mm2_per_s": 3.3, "isochoric_heat_capacity_MJ_per_m3_K": 1.82, "heat_carriers": {"median_free_path_nm": 51, "median_speed_km_per_s": 2.7, "median_lifetime_ps": 16, "percent_of_heat_capacity_that_carries_half_the_heat": 0.87}, "frequency_below_which_heat_is_carried_cm-1": {"50%": 48, "90%": 179}, "percent_of_heat_by_frequency_cm-1": {"0 to 50": 51, "50 to 100": 25, "100 to 150": 11, "150 to 200": 4, "200 to 250": 3, "250 to 300": 1, "over 300": 4}, "percent_of_heat_by_branch": {"1": 22, "2": 25, "3": 21, "4": 5, "5": 4, "6": 4, "7 to 78": 19}, "modes_that_carry_the_most_heat": [{"branch": 1, "at": "q = (0, 0, 1/5)", "equivalent_wavevectors": 2, "frequency_cm-1": 22, "speed_km_per_s": 3.7, "lifetime_ps": 130, "percent_of_heat": 4.3}, {"branch": 3, "at": "q = (1/9, 0, 0)", "equivalent_wavevectors": 2, "frequency_cm-1": 32, "speed_km_per_s": 4.5, "lifetime_ps": 70, "percent_of_heat": 4.2}, {"branch": 2, "at": "q = (0, 0, 1/5)", "equivalent_wavevectors": 2, "frequency_cm-1": 25, "speed_km_per_s": 4.2, "lifetime_ps": 93, "percent_of_heat": 4.1}, {"branch": 2, "at": "q = (1/9, 0, 0)", "equivalent_wavevectors": 2, "frequency_cm-1": 26, "speed_km_per_s": 3.6, "lifetime_ps": 86, "percent_of_heat": 3.3}, {"branch": 3, "at": "q = (0, 0, 1/5)", "equivalent_wavevectors": 2, "frequency_cm-1": 28, "speed_km_per_s": 4.9, "lifetime_ps": 34, "percent_of_heat": 2.0}, {"branch": 3, "at": "q = (0, 1/5, 0)", "equivalent_wavevectors": 2, "frequency_cm-1": 37, "speed_km_per_s": 4.0, "lifetime_ps": 29, "percent_of_heat": 1.9}, {"branch": 2, "at": "q = (1/9, 0, −1/5)", "equivalent_wavevectors": 2, "frequency_cm-1": 32, "speed_km_per_s": 3.6, "lifetime_ps": 51, "percent_of_heat": 1.7}, {"branch": 3, "at": "q = (1/9, 0, −1/5)", "equivalent_wavevectors": 2, "frequency_cm-1": 50, "speed_km_per_s": 5.0, "lifetime_ps": 25, "percent_of_heat": 1.6}], "heat_capacity_weighted_anharmonic_linewidth_percent_of_frequency": 1.4, "cubic_forces_at_classical_thermal_displacements_percent_of_harmonic": 13, "four_phonon_percent_of_heat_carrying_phonons_scattering": 29, "tunnelling_percent_of_conductivity": 5}, "ground_state": {"method": "r²SCAN", "program": "dft", "energy_above_hull_meV_per_atom": 0, "magnetic_order": "none"}, "notes_on_the_results": {"notes": ["The direction of the lowest principal value lies 12° from b.", "The conductivity would be 50% higher without four-phonon scattering, and unchanged in the relaxation-time approximation.", "Our own correction for the longest sound waves, which phono3py's mesh samples poorly, gives 15% of the conductivity.", "The grains' walls are taken to scatter every phonon. The conductivity in grains includes 0.30 W/(m K) of tunnelling, which was calculated again with the walls' scattering added to the modes' widths. The values by axis within one grain include tunnelling.", "Tunnelling isn't calculated again for the mean values without four-phonon scattering and with one isotope of each element, but is held at 0.29 W/(m K).", "By the fitted force constants, the lowest optical mode at Γ is 69 cm⁻¹, with 71% of its kinetic energy on O (27% on O1 and 16% on O2) and 29% on P (16% on P1); and the lowest mode of the waves that double the cell, at q = (0, 1/2, 1/2), is 29 cm⁻¹, with 51% of its kinetic energy on Ir (36% on Ir2 and 15% on Ir1), 34% on O and 15% on P. Under 40 cm⁻¹ the fit can be off by tens of cm⁻¹, and can hide a weak instability. A mode can be low because its atoms are heavy, so these shares needn't show which atom is held most loosely.", "A separate calculation of its harmonic spectrum, by frozen waves, found no imaginary mode at its own wavevectors."]}, "run_times": {"this_property": ["Drawing of randomly displaced supercells: 4 s on 4 vCPUs (AMD EPYC).", "r²SCAN single point, 142 runs: from 5 s (78 atoms, 3 k-points) to 26 s (130 atoms, 6 k-points) on 16 vCPUs (AMD EPYC), summing to 30 min.", "r²SCAN single point, 4 runs: from 15 s (104 atoms, 1 k-point) to 20 s (78 atoms, 2 k-points) on 4 vCPUs (AMD EPYC), summing to 70 s.", "r²SCAN DFPT permittivity and Born charges with their ground state (26 atoms, 48 k-points, further k-points of its own for the field's response): 28 s on 16 vCPUs (AMD EPYC).", "phono3py and FourPhonon, phonon Boltzmann transport with three-phonon scattering and randomly sampled four-phonon processes, after a fit of force constants to given forces (26 atoms, 225 three-phonon q-points): 24 min on 16 vCPUs (AMD EPYC).", "Together these used 15 vCPU-hours."]}}